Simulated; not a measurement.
{"formula": "Ag3Ni3PtO8", "space_group": "C2/m", "property": "a calculation that gave no result", "of": {"calculation": "magnetocrystalline anisotropy", "settings": {"functional": "r2SCAN", "self-consistent": false}}, "method": {"name": "magnetocrystalline anisotropy, for the crystal as relaxed in r²SCAN+U (U = 2.4 eV on Ni)", "program": "dft"}, "notes": ["The remaining notes are on the crystal's structure and ground state.", "r²SCAN+U can choose the wrong magnetic order, or give one to a crystal that really has none."], "caution": "The crystal's structure or ground state is in some doubt; see the notes after the results.", "structure": {"cell": {"a": 10.403, "b": 5.886, "c": 7.26, "beta": 122.01}, "sites": [["Ag", "2a", 0, 0, 0], ["Ag", "4e", 0.25, 0.25, 0], ["Ni", "2c", 0, 0, 0.5], ["Ni", "4f", 0.25, 0.25, 0.5], ["Pt", "2d", 0, 0.5, 0.5], ["O", "4i", 0.1113, 0, 0.3429], ["O", "4i", 0.3882, 0, 0.6524], ["O", "8j", 0.1429, 0.2487, 0.67]], "relaxed_in": "r²SCAN+U (U = 2.4 eV on Ni)", "starting_structure": "a calculated one from the Alexandria database"}, "ground_state": {"method": "r²SCAN+U", "program": "dft", "energy_above_hull_meV_per_atom": 44, "magnetic_order": "ferromagnetic"}, "notes_on_the_results": {"notes": ["The anisotropy is not settled, since the spins' response to spin–orbit coupling could not be solved.", "The remaining notes are on the crystal's structure and ground state.", "The crystal comes out as a metal with its U, which suits insulators: a U favours moments, and an order of charges or orbitals that would open a gap can be missed."]}, "run_times": {"this_calculation": ["r²SCAN single point with force-theorem magnetic anisotropy, stopped by an error (15 atoms, 240 k-points, spin-polarised): 70 s on 16 vCPUs (AMD EPYC)."]}}